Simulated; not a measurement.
{"material": "amorphous SiO₂/largely crystalline HfO₂ with an oxide layer of 75% Sc and 25% Ag", "family": "dipole layers between amorphous silica and largely crystalline hafnia", "design": {"dopant": "Sc", "codopant": "Ag", "share": 25}, "added_cations_1e14_per_cm2": {"Ag": 1.81, "Sc": 5.44}, "method": "Learned potentials made this structure. NEP89 quenched the two films, and PET-MAD relaxed them, and then, with every mass set to 25 u, melted the middle of the stack at 5000 K, held it at 3200 K for 4.5 ps, cooled it to 1400 K in 9 ps and then to 100 K, and relaxed it. r²SCAN at 500 eV (PAW, Γ point, dipole correction) then relaxed it for up to 12 steps, towards 0.12 eV/Å. Atoms tagged 0 stayed where the potentials put them, and those tagged 2 moved as one body. The undoped stacks' and crystalline oxides' values were calculated beforehand in the DFT code, with the same PAW files. A threshold shift is the vacuum step of a blank, which is the same stack with a layer of HfO₂, less this stack's.", "check_against_measurements": "This method missed its check: for six elements, differences between mean shifts were 0.32 V off, where 0.25 was allowed and predicting no change gives 0.44. That supports a large change's direction, and not its size. The other quantities are unchecked. No measured shift was compared for Ag. Measured with Sc alone, in other stacks: −0.05 V for a whole film of its oxide, with fixed charge taken out (Adachi et al., ECS Transactions 11(4), 157, 2007).", "limits": "There is no silicon channel, gate metal or fixed charge, and the layer was put at the interface by hand. The potentials have no explicit long-range electrostatics. PET-MAD's energies favour large dipoles more than r²SCAN's do, so it probably exaggerates differences between layers. The slab's free faces can set its gap. The melt's height is fixed by an assumed volume for each oxide, which the added thickness mostly repeats.", "note": "This is one small glass. Its step scatters from glass to glass by 0.6 to 1.2 V, depending on the layer, so only the mean of many is a prediction. A state's shares are as the DFT code divides it among the atoms, and another division would give other shares.", "zero_of_the_shifts": "The blank only adds HfO₂ to HfO₂, which should shift nothing, yet its vacuum step lies 0.26 ± 0.05 V from that of the stack with no layer, for an unknown cause. So the zero of these shifts is unsure by about that much, and those from the blank were mostly more negative than the measured ones.", "threshold_shift_of_all_cells_V": {"mean": -0.388, "standard_error": 0.074, "cells": 125, "mean_from_the_stack_with_no_layer": -0.122}, "r2SCAN": {"vacuum_step_hafnia_less_silica_eV": -2.57, "slab_gap_eV": 2.958, "highest_filled_state_shares": {"Si": 0.02, "O": 0.36, "Hf": 0.0, "Ag": 0.62, "Sc": 0.0}, "lowest_empty_state_shares": {"Si": 0.0, "O": 0.4, "Hf": 0.58, "Ag": 0.0, "Sc": 0.01}, "threshold_shift_V": 0.637, "largest_force_left_eV_per_angstrom": 0.241, "dopants": {"Ag": {"effective_coordination_number": 2.21, "oxygen_bond_angstrom": 2.166, "share_of_its_oxygens_on_Si": 0.8, "share_of_its_oxygens_on_Hf": 0.0}, "Sc": {"effective_coordination_number": 4.94, "oxygen_bond_angstrom": 2.06, "share_of_its_oxygens_on_Si": 0.62, "share_of_its_oxygens_on_Hf": 0.5}}, "Si_O_Si_bridges": 39, "oxygens_on_one_Si": 18, "O_O_bonds": 0}, "structure_from_the_learned_potentials": {"cell_angstrom": [10.5, 10.5, 29.0], "elements": "Si O O O O Si Si O O O Si O Si O O Si Si O Si Si O O O O O O O Si O O Si O O O O O O O Si O Si Si O O Si O Si O O O O Si O O O O Si O O O Si O O Si O O Si O O Si Si Si O Hf Hf O O O O O O O O Hf O Hf O O O O O Hf O Hf O Hf O O O O O Hf Hf O O Hf Hf O O O O O Hf Hf O O O O Hf Hf O O O O Hf Hf O O O O Hf Hf O O Hf Hf O Hf Hf O O O Hf O O O O O Ag O Sc Sc Sc Ag Sc O Sc O O O O Sc", "tags": "000001011011011100101010101100101100001101100101011011011110000110100100221222121111112221212121122121112212111222111122122112111222222112212211111111111111111111", "positions_angstrom": [[2.89, 8.423, 6.036], [7.888, 6.806, 6.384], [8.286, 2.009, 7.363], [9.665, 8.575, 5.888], [4.387, 8.602, 5.461], [10.457, 9.44, 13.911], [6.776, 9.222, 8.918], [4.096, 3.106, 10.217], [0.844, 4.903, 13.045], [8.072, 8.752, 8.054], [2.248, 8.068, 15.59], [9.628, 4.548, 10.885], [1.938, 3.24, 7.103], [7.385, 10.394, 9.906], [0.988, 1.286, 16.375], [9.132, 5.871, 10.173], [1.843, 8.073, 8.577], [3.144, 2.26, 6.624], [4.16, 2.091, 15.04], [1.388, 6.0, 6.578], [6.487, 2.093, 10.737], [4.971, 0.527, 5.871], [1.758, 6.526, 15.897], [1.742, 9.541, 5.679], [7.64, 6.191, 10.73], [8.966, 5.626, 8.573], [10.12, 7.134, 10.537], [10.427, 1.695, 15.237], [0.643, 9.047, 8.036], [0.4, 2.81, 6.799], [0.293, 1.33, 10.412], [2.182, 4.626, 6.34], [5.46, 6.475, 12.132], [0.28, 3.093, 14.535], [7.006, 9.18, 5.626], [5.868, 2.868, 6.315], [1.496, 6.551, 8.11], [10.315, 5.756, 6.28], [0.774, 7.987, 11.298], [6.103, 8.097, 9.887], [8.16, 8.385, 6.46], [7.669, 0.986, 11.095], [1.774, 7.178, 12.291], [10.125, 0.452, 6.408], [8.85, 5.644, 6.949], [1.228, 2.679, 10.926], [0.329, 9.528, 6.498], [1.906, 8.286, 10.145], [4.987, 1.571, 8.375], [9.268, 1.575, 11.127], [3.205, 5.414, 13.544], [9.874, 1.693, 7.38], [1.207, 0.166, 10.906], [7.446, 0.532, 12.646], [2.157, 7.042, 5.601], [7.217, 8.352, 12.214], [6.556, 7.279, 11.23], [2.491, 4.97, 10.925], [2.993, 3.153, 15.301], [5.635, 9.435, 7.791], [4.702, 1.822, 6.782], [6.578, 3.609, 8.677], [3.113, 8.473, 7.653], [2.118, 5.62, 12.358], [1.197, 8.953, 14.778], [1.97, 3.516, 8.688], [2.488, 3.527, 10.204], [10.328, 1.296, 8.865], [8.047, 4.34, 6.485], [5.523, 2.621, 9.524], [7.188, 3.207, 7.207], [5.518, 9.542, 6.178], [3.428, 1.96, 21.712], [10.427, 0.489, 23.105], [5.654, 7.047, 17.191], [6.923, 1.959, 21.716], [5.172, 4.447, 23.481], [5.178, 6.888, 23.532], [7.298, 5.966, 17.687], [5.179, 9.696, 23.478], [1.841, 5.676, 19.187], [8.187, 3.328, 13.246], [8.658, 8.83, 19.895], [3.506, 9.396, 19.052], [4.596, 1.337, 16.5], [10.395, 4.67, 19.39], [10.424, 4.487, 21.524], [10.422, 7.211, 21.719], [10.432, 9.738, 21.52], [10.02, 1.016, 18.782], [1.68, 9.694, 23.475], [7.365, 9.21, 13.941], [3.424, 4.488, 21.526], [3.453, 4.536, 19.44], [10.425, 1.962, 21.718], [6.929, 4.738, 19.327], [1.759, 8.402, 19.798], [3.425, 7.208, 21.722], [8.673, 4.447, 23.48], [8.626, 5.913, 19.877], [6.929, 7.207, 21.713], [1.499, 2.04, 18.142], [8.721, 7.289, 18.4], [10.437, 3.374, 17.81], [1.679, 1.635, 23.528], [3.428, 0.489, 23.103], [5.311, 2.023, 18.242], [8.671, 6.891, 23.539], [5.494, 2.777, 14.435], [10.287, 8.541, 17.93], [8.634, 3.369, 19.741], [3.431, 9.733, 21.521], [6.926, 5.741, 23.108], [8.674, 3.077, 22.007], [5.272, 3.373, 19.887], [4.781, 8.98, 17.455], [4.969, 5.764, 18.815], [2.0, 0.328, 19.041], [6.924, 0.491, 23.107], [8.675, 8.327, 22.004], [6.139, 8.052, 15.047], [1.673, 4.443, 23.48], [8.679, 9.7, 23.472], [2.402, 8.642, 17.132], [8.652, 2.227, 17.912], [1.674, 8.324, 22.004], [7.201, 8.478, 17.818], [7.176, 0.884, 18.404], [3.378, 2.991, 18.14], [5.173, 1.64, 23.534], [5.174, 3.079, 22.006], [5.178, 8.325, 22.005], [1.669, 6.886, 23.534], [6.926, 9.737, 21.523], [10.42, 5.739, 23.11], [6.685, 9.668, 19.345], [1.538, 3.266, 19.901], [1.676, 3.077, 22.004], [3.422, 5.739, 23.111], [10.162, 5.976, 17.835], [8.673, 1.64, 23.534], [6.926, 4.485, 21.525], [0.155, 9.773, 19.424], [6.868, 3.336, 17.806], [3.62, 8.252, 14.765], [10.362, 0.577, 14.024], [6.539, 0.154, 15.045], [4.863, 0.429, 19.349], [6.536, 4.534, 12.528], [5.147, 8.42, 19.917], [7.258, 1.95, 14.276], [1.289, 7.122, 17.923], [4.749, 6.668, 14.112], [2.511, 0.468, 12.555], [4.798, 9.855, 15.566], [0.006, 8.96, 12.363], [1.77, 4.571, 14.878], [4.864, 5.893, 15.886], [8.879, 1.821, 15.882], [3.753, 0.695, 14.278], [9.136, 8.843, 14.606], [9.959, 3.482, 12.467]]}, "structure_after_r2SCAN": {"cell_angstrom": [10.5, 10.5, 29.0], "elements": "Si O O O O Si Si O O O Si O Si O O Si Si O Si Si O O O O O O O Si O O Si O O O O O O O Si O Si Si O O Si O Si O O O O Si O O O O Si O O O Si O O Si O O Si O O Si Si Si O Hf Hf O O O O O O O O Hf O Hf O O O O O Hf O Hf O Hf O O O O O Hf Hf O O Hf Hf O O O O O Hf Hf O O O O Hf Hf O O O O Hf Hf O O O O Hf Hf O O Hf Hf O Hf Hf O O O Hf O O O O O Ag O Sc Sc Sc Ag Sc O Sc O O O O Sc", "tags": "000001011011011100101010101100101100001101100101011011011110000110100100221222121111112221212121122121112212111222111122122112111222222112212211111111111111111111", "positions_angstrom": [[2.89, 8.423, 6.036], [7.888, 6.806, 6.384], [8.286, 2.009, 7.363], [9.665, 8.575, 5.888], [4.387, 8.602, 5.461], [10.346, 9.072, 14.02], [6.776, 9.222, 8.918], [4.1, 3.066, 10.218], [0.762, 4.719, 13.015], [8.072, 8.752, 8.054], [2.09, 7.63, 15.658], [9.565, 4.392, 10.831], [1.938, 3.24, 7.103], [7.363, 10.402, 9.883], [0.813, 0.916, 16.277], [9.122, 5.762, 10.166], [1.843, 8.073, 8.577], [3.144, 2.26, 6.624], [4.009, 1.738, 14.975], [1.388, 6.0, 6.578], [6.481, 2.103, 10.729], [4.971, 0.527, 5.871], [1.565, 6.08, 15.872], [1.742, 9.541, 5.679], [7.615, 6.076, 10.68], [8.966, 5.626, 8.573], [10.151, 6.964, 10.589], [10.257, 1.385, 15.154], [0.643, 9.047, 8.036], [0.4, 2.81, 6.799], [0.252, 1.246, 10.408], [2.182, 4.626, 6.34], [5.466, 6.448, 12.059], [0.144, 2.764, 14.43], [7.006, 9.18, 5.626], [5.868, 2.868, 6.315], [1.496, 6.551, 8.11], [10.315, 5.756, 6.28], [0.814, 7.811, 11.325], [6.098, 8.063, 9.842], [8.16, 8.385, 6.46], [7.631, 0.979, 11.066], [1.843, 6.997, 12.298], [10.125, 0.452, 6.408], [8.85, 5.644, 6.949], [1.265, 2.521, 10.9], [0.329, 9.528, 6.498], [1.903, 8.201, 10.164], [4.987, 1.571, 8.375], [9.23, 1.537, 11.137], [3.143, 5.127, 13.549], [9.874, 1.693, 7.38], [1.012, -0.012, 10.918], [7.357, 0.486, 12.591], [2.157, 7.042, 5.601], [7.398, 8.285, 12.03], [6.586, 7.229, 11.154], [2.437, 4.849, 10.922], [2.819, 2.764, 15.269], [5.635, 9.435, 7.791], [4.702, 1.822, 6.782], [6.578, 3.609, 8.677], [3.113, 8.473, 7.653], [2.07, 5.424, 12.371], [0.981, 8.614, 15.056], [1.97, 3.516, 8.688], [2.483, 3.425, 10.19], [10.328, 1.296, 8.865], [8.047, 4.34, 6.485], [5.525, 2.621, 9.51], [7.188, 3.207, 7.207], [5.518, 9.542, 6.178], [3.081, 1.288, 21.656], [10.08, -0.182, 23.049], [5.24, 6.551, 17.487], [6.576, 1.288, 21.66], [4.826, 3.776, 23.426], [4.832, 6.217, 23.477], [6.887, 5.392, 17.791], [4.832, 9.025, 23.422], [1.499, 5.035, 19.138], [8.057, 3.23, 13.26], [8.319, 8.18, 19.826], [3.188, 8.855, 19.06], [4.425, 0.946, 16.413], [10.071, 4.071, 19.352], [10.078, 3.816, 21.469], [10.075, 6.539, 21.664], [10.086, 9.067, 21.465], [9.702, 0.376, 18.652], [1.333, 9.022, 23.42], [7.346, 9.162, 13.76], [3.078, 3.817, 21.47], [3.085, 3.856, 19.411], [10.079, 1.291, 21.663], [6.616, 4.082, 19.312], [1.4, 7.779, 19.775], [3.079, 6.537, 21.666], [8.327, 3.776, 23.424], [8.34, 5.276, 19.845], [6.583, 6.535, 21.658], [1.155, 1.431, 18.126], [8.405, 6.659, 18.351], [10.107, 2.782, 17.818], [1.333, 0.964, 23.472], [3.082, -0.182, 23.047], [5.015, 1.407, 18.226], [8.325, 6.22, 23.484], [5.296, 2.523, 14.41], [9.996, 7.929, 17.871], [8.292, 2.721, 19.701], [3.085, 9.062, 21.465], [6.579, 5.069, 23.053], [8.327, 2.406, 21.951], [4.942, 2.745, 19.85], [4.655, 8.699, 17.494], [4.55, 5.104, 18.821], [1.646, -0.295, 19.008], [6.578, -0.18, 23.052], [8.328, 7.656, 21.948], [5.885, 8.064, 14.477], [1.326, 3.772, 23.425], [8.333, 9.028, 23.417], [2.316, 7.97, 17.276], [8.339, 1.634, 17.829], [1.328, 7.653, 21.948], [6.902, 7.854, 17.71], [6.869, 0.28, 18.341], [3.044, 2.319, 18.132], [4.827, 0.969, 23.479], [4.828, 2.408, 21.951], [4.832, 7.654, 21.95], [1.323, 6.214, 23.478], [6.579, 9.065, 21.468], [10.074, 5.068, 23.054], [6.319, 9.072, 19.206], [1.205, 2.637, 19.878], [1.33, 2.406, 21.949], [3.076, 5.067, 23.056], [9.854, 5.372, 17.78], [8.327, 0.968, 23.478], [6.58, 3.813, 21.47], [-0.191, 9.145, 19.372], [6.557, 2.737, 17.764], [3.411, 7.931, 14.823], [10.167, 0.203, 14.033], [6.505, -0.005, 15.036], [4.562, -0.14, 19.426], [6.582, 4.555, 12.483], [4.814, 7.716, 19.8], [7.081, 1.814, 14.252], [0.993, 6.521, 17.897], [4.655, 6.514, 13.996], [2.389, 0.187, 12.506], [4.763, 9.512, 15.44], [0.076, 8.693, 12.475], [1.658, 4.211, 14.792], [4.852, 5.771, 15.829], [8.723, 1.536, 15.812], [3.688, 0.346, 14.168], [8.972, 8.451, 14.566], [9.814, 3.349, 12.438]]}, "run_times": ["melt and quench of 2 cells with the learned potential PET-MAD, 64 runs (162 atoms): 1,986 to 4,595 s each on 4 vCPUs (AMD EPYC, Intel Xeon).", "r²SCAN relaxation, 125 runs (162 atoms): 136 to 668 s each on 16 vCPUs (AMD EPYC, Intel Xeon).", "HSE06 single point, 4 runs (162 atoms): 524 to 683 s each on 16 vCPUs (AMD EPYC)."]}